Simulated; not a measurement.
{"formula": "TiPd2", "space_group": "Immm", "property": "plasma frequency and Fermi velocity", "method": {"name": "r²SCAN", "program": "The DFT code and BoltzTraP2 26.3.1", "known_error": "In our tests on 28 metals, its plasma frequencies missed the measured ones by 13% in the median and were mostly too high, most of all in the magnets Fe and FeSn, at 1.7 and 2.6 times the measured."}, "notes": ["BoltzTraP2 interpolated the bands from 711 irreducible k-points. The sums over the Fermi surface are at 300 K, without spin–orbit coupling. The plasma frequency is Drude's, unscreened. All electrons are taken to have one mean free path λ, which isn't calculated. Correlations that make electrons heavier are left out."], "structure": {"cell": {"a": 3.076, "b": 3.424, "c": 8.645}, "sites": [["Ti", "2a", 0, 0, 0], ["Pd", "4i", 0, 0, 0.3422]], "relaxed_in": "r²SCAN", "starting_structure": "a calculated one from the Alexandria database"}, "values": {"plasma_frequency_eV": 4.34, "rms_fermi_velocity_1e5_m_per_s": 5.01, "resistivity_times_mean_free_path_1e-16_ohm_m2": 14.0, "lowest_plasma_frequency_eV": 3.76, "highest_plasma_frequency_eV": 5.19, "resistivity_times_mean_free_path_along_best_axis_1e-16_ohm_m2": 9.54, "resistivity_times_mean_free_path_along_worst_axis_1e-16_ohm_m2": 20.1}, "ground_state": {"method": "r²SCAN", "program": "dft", "energy_above_hull_meV_per_atom": 0, "magnetic_order": "none"}, "notes_on_the_results": {"notes": ["The plasma frequency is 5.19 eV along b, 3.93 along a and 3.76 along c, with a root mean square of 4.34. On their own k-mesh, these sums have 0.44 states per eV and atom at the Fermi level.", "The resistivity times λ is 9.54 × 10⁻¹⁶ Ω m² along b, 16.6 along a and 20.1 along c, with a harmonic mean of 14.0."]}, "run_times": {"this_property": ["r²SCAN single point with band energies, 3 runs (3 atoms, 1,125 k-points): from 6 s (bands at 258 k-points) to 9 s (bands at 320 k-points) on 4 vCPUs (AMD EPYC), summing to 24 s.", "BoltzTraP2, band interpolation and Boltzmann transport, 2 runs (3 atoms, 3 bands): 8 s (258 irreducible k-points) and 8 s (711 irreducible k-points) on 4 vCPUs (Intel Xeon).", "Together these used 2.7 vCPU-minutes."]}}